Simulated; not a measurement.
{"defect": "La in place of Hf", "place": "5.7 Å from the electrode's outer plane at interface 1, in the monoclinic HfO₂", "stack": "monoclinic HfO₂(010) between TiN(001) electrodes with 7.5 more O per nm²", "series": ["La in place of the oxide's cation, in a stack of monoclinic HfO₂(010) between TiN(001) electrodes with 7.5 more O per nm², by its depth"], "model": "The clean cell has 304 atoms and an area of 107 Å², with sides of 10.6 and 10.7 Å. It repeats the electrode and the oxide with no vacuum, so it's a shorted capacitor with two interfaces, whose outer planes of metal are 21.9 Å apart. The electrode is 5 atomic planes of rock-salt TiN(001). It's strained by +2.5% and −3.0% in the plane, to fit the oxide, which has r²SCAN's lattice. The oxide has 8 O atoms beyond its formula for each interface. From interface 1 to 2, its planes of 8 cations have 16, 16, 16, 16, 16, 16, 16 and 16 O atoms before, between and after them. The learned potential PET-MAD annealed its faces from 2200 K, with springs that kept the electrode whole and the layers from mixing. r²SCAN took the lowest of 3 such stacks, tried 14 local disturbances on it (none of the last round lowered it by over 0.06 eV), and relaxed its atoms and period. It is one model, and a real interface has many structures.", "method": "Plane-wave PAW DFT, with waves that fade out about a cutoff of 510 eV and end at 561, a shifted 2×2×1 k-mesh and 0.2 eV of Gaussian smearing, extrapolated to none. The meta-GGA r²SCAN and the screened hybrid HSE06 each relaxed all the atoms, and the meta-GGA LAK is a single point on r²SCAN's structures. Each functional's last run had a search for lower electronic states, and a free spin unless a note says otherwise. A hybrid gives the oxide the widest gap of these, and is the least suited to the metal. The learned potential PET-MAD relaxed 14 starts at this site. r²SCAN relaxed 2 of the resulting forms, and then the lowest with its ions moved as for a higher and a lower charge. HSE06 began from r²SCAN's lowest, from any near rival of another charge, and with those moves if a level lay near the Fermi level. Before r²SCAN's lowest form was chosen, another learned potential relaxed 64 distortions of the best so far, which gave no new form to try. The lattice is the clean stack's. Every formation energy includes r²SCAN's step to a 4×4×1 mesh, which is +0.03 eV. The oxide's band edges are its bulk's in the same functional, lined up by the potential at its inner atoms. The cell is neutral, so any charge on the defect comes from the electrodes, whose Fermi level sets it. Every value is for this cell's 9.4 × 10¹³ defects per cm², with no correction to a lone defect. Inside the oxide that density favours smaller charges, lowers a positive defect's levels and raises a negative one's. No value has vibrations or temperature.", "known_errors": "Against 10 measured barriers for electrons, in stacks with stoichiometric interfaces, HSE06 was 1.34 eV off on average (42% of their size), mostly too low. That failed our check, as it did no better between like cases than predicting no change. Against 8 measured barriers for electrons, in stacks with oxidised interfaces, HSE06 was 0.80 eV off on average (25% of their size), mostly too low. That failed our check, as it did no better between like cases than predicting no change. A defect's shift of the barrier had the measured sign in 9 of 9 cases in HSE06, as a median over sites, though 7 of those medians were under 0.1 eV. No formation energy or size of a shift was checked. Where this model's barriers differ from a real gate's, a defect inside the oxide can take another charge there, and its energy differs by about its charge times that. In r²SCAN, doubling the cell's area (at one k-point) lowered the formation energies of charged defects inside the oxide by 0.07 to 0.21 eV in HfO₂ (four cases, averaging 3.5% of their mean size) and by 0.4 to 0.5 eV in SiO₂ (three, 23%). It moved two in amorphous Al₂O₃ by −0.1 and +0.7 eV, the second of which had rebuilt the small cell's glass, and two at an interface by up to 0.06 eV. A harder search, from other random starts, agreed within 0.02 eV in 22 of 23 sampled cases, and lowered one O vacancy in a glass by 1.4 eV (23%). Both used only PET-MAD. Further starts from another learned potential lowered 5 of 50 cases by over 0.1 eV, by a median of 0.4 eV (19%) and up to 4.8, and the method says whether this case had those. No search annealed, so a lower form can still be missed, above all in a glass.", "notes": ["In HSE06 the spins of far atoms differ from the clean stack's, which adds noise to that energy."], "conventions": "A formation energy exchanges atoms with double hcp La and hcp Hf. A solid element has its r²SCAN structure and no spin, and a hybrid's energy for a metal is a doubtful zero. Edges and peaks count from the Fermi level, and the near atoms' places from the defect, with z rising through the oxide from interface 1 to 2. The barrier runs from the Fermi level to the oxide's conduction edge, and HSE06's is for its own relaxed stack. The bands' shift fades towards a far electrode because the two are shorted. A peak is one in the density of Kohn–Sham states on the oxide's atoms near the defect, between −5 and +2.8 eV, and isn't a charge transition level. An orbital of both spins that lay wholly on those atoms would count as two states. The defect's charge state counts from the clean site, and is inferred from the count of electrons, the spin and the electrode's gain of Bader electrons, where those agree. Other charge states are given if they were found within 0.7 eV in r²SCAN, or 0.35 in HSE06. The electrode's gain is a tenth to four fifths of the charge, since the oxide's polarisation offsets part of it, and its outer layer can take part.", "the_site_in_the_clean_stack_in_r²SCAN": [{"atom": "Hf154", "bonds_angstrom": ["O 1.99", "O 2.04", "O 2.06", "O 2.07", "O 2.24", "O 2.26", "O 2.33"], "bader_charge": 2.71}], "formation_energy_eV": {"HSE06": 1.91, "LAK": 2.47, "r²SCAN": 2.22}, "inferred_charge_state": {"HSE06": "−1", "LAK": "−1", "r²SCAN": "−1"}, "electron_barrier_of_the_clean_interface_eV": {"HSE06": 2.16, "LAK": 2.04, "r²SCAN": 1.93}, "agreement_of_the_functionals": {"formation_energy": "the same sign in all, with a spread of 0.56 eV, or 25% of its mean size"}, "relaxed_structure": {"HSE06": {"bonds_angstrom": {"La305": {"O137": 2.22, "O162": 2.23, "O165": 2.27, "O144": 2.34, "O170": 2.44, "O150": 2.49, "O147": 2.5, "O173": 3.14}}, "largest_move_of_a_host_atom_angstrom": {"within 5 Å": 0.35, "beyond": 0.11}, "near_atoms_angstrom": {"La305": [0.0, 0.0, 0.0], "O137": [1.18, -1.07, -1.55], "O162": [-0.45, -1.8, 1.23], "O165": [1.28, 1.14, 1.49], "O144": [-1.43, 1.33, -1.28], "O170": [-1.57, 1.09, 1.53], "O150": [-1.56, -1.39, -1.35], "O147": [1.45, 1.52, -1.34], "O173": [2.29, -1.51, 1.54], "Hf158": [-1.97, -2.78, 0.25], "Hf180": [-0.07, 2.41, 2.47], "Hf132": [-0.19, 2.17, -2.71], "Hf129": [0.11, -2.19, -2.73], "Hf159": [2.62, 2.36, 0.26], "Hf160": [-2.7, 2.34, 0.24], "Hf133": [2.61, 0.11, -2.48], "O164": [-0.99, 3.4, 0.93]}}, "r²SCAN": {"bonds_angstrom": {"La305": {"O137": 2.22, "O162": 2.23, "O165": 2.27, "O144": 2.35, "O170": 2.44, "O150": 2.49, "O147": 2.51, "O173": 3.06}}, "largest_move_of_a_host_atom_angstrom": {"within 5 Å": 0.4, "beyond": 0.13}}}, "electrons": {"HSE06": {"oxide_edges_nearest_the_defect_in_the_clean_stack_eV": {"valence": -3.52, "conduction": 2.16}, "those_edges_as_the_layer_of_defects_shifts_them_eV": {"valence": -3.33, "conduction": 2.36}, "peaks_that_it_adds_in_that_gap": "none found", "bader_electrons_gained_by_the_electrode": -0.35, "bader_charges": {"La305": 2.17, "O137": -1.33, "O162": -1.35, "O165": -1.39, "O144": -1.4, "O170": -1.39, "O150": -1.39}, "their_changes_from_the_clean_stack": {"O137": 0.02, "O162": 0.01, "O165": 0.02, "O144": 0.0, "O170": 0.02, "O150": 0.01}, "spin_on_the_near_atoms_muB": 0.0, "shift_of_the_oxide's_bands_eV_by_distance_from_that_interface": {"5 Å": 0.19, "9 Å": 0.22, "12 Å": 0.17, "15 Å": 0.13, "18 Å": 0.09}}, "LAK": {"oxide_edges_nearest_the_defect_in_the_clean_stack_eV": {"valence": -2.76, "conduction": 2.04}, "those_edges_as_the_layer_of_defects_shifts_them_eV": {"valence": -2.58, "conduction": 2.22}, "peaks_that_it_adds_in_that_gap": "none found", "bader_electrons_gained_by_the_electrode": -0.33, "bader_charges": {"La305": 2.15, "O137": -1.33, "O162": -1.35, "O165": -1.39, "O144": -1.4, "O170": -1.39, "O150": -1.39}, "their_changes_from_the_clean_stack": {"O137": 0.02, "O162": 0.02, "O165": 0.02, "O144": 0.01, "O170": 0.02, "O150": 0.02}, "spin_on_the_near_atoms_muB": 0.0, "shift_of_the_oxide's_bands_eV_by_distance_from_that_interface": {"5 Å": 0.16, "9 Å": 0.2, "12 Å": 0.16, "15 Å": 0.11, "18 Å": 0.06}}, "r²SCAN": {"oxide_edges_nearest_the_defect_in_the_clean_stack_eV": {"valence": -2.65, "conduction": 1.93}, "those_edges_as_the_layer_of_defects_shifts_them_eV": {"valence": -2.48, "conduction": 2.1}, "peaks_that_it_adds_in_that_gap": "none found", "bader_electrons_gained_by_the_electrode": -0.32, "bader_charges": {"La305": 2.13, "O137": -1.3, "O162": -1.33, "O165": -1.37, "O144": -1.37, "O170": -1.37, "O150": -1.36}, "their_changes_from_the_clean_stack": {"O137": 0.02, "O162": 0.02, "O165": 0.02, "O144": 0.01, "O170": 0.02, "O150": 0.02}, "spin_on_the_near_atoms_muB": 0.0, "shift_of_the_oxide's_bands_eV_by_distance_from_that_interface": {"5 Å": 0.15, "9 Å": 0.19, "12 Å": 0.15, "15 Å": 0.1, "18 Å": 0.06}}}, "run_times": ["search of the defect's forms with the learned potential PET-MAD (304 atoms): 331 s on 16 vCPUs (AMD EPYC).", "relaxation with r²SCAN (304 atoms): 142 s on 16 vCPUs (AMD EPYC).", "single point with r²SCAN, 4 runs (304 atoms): 328 to 1,106 s each on 32 vCPUs (AMD EPYC, AMD EPYC 9755, Intel Xeon).", "relaxation with r²SCAN, 4 runs (304 atoms): 758 to 1,279 s each on 32 vCPUs (AMD EPYC 9755, Intel Xeon).", "relaxations with a learned potential, and not DFT (304 atoms): 7 s on one shared H100.", "single point with HSE06, 2 runs (304 atoms): 528 to 545 s each on one H200.", "relaxation with HSE06 (304 atoms): 57 s on one H200.", "run in the DFT code that needed a larger machine (304 atoms): 4,006 s on 60 vCPUs (AMD EPYC).", "relaxation with HSE06 (304 atoms): 704 s on one H100.", "single point with HSE06 (304 atoms): 1,437 s on one H100.", "single point with LAK, 2 runs (304 atoms): 719 to 2,026 s each on 32 vCPUs (AMD EPYC, AMD EPYC 9755)."]}